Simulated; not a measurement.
{"formula": "Zr4C2SbTe", "space_group": "P-6m2", "property": "relaxed structure and formation energy", "method": {"name": "r²SCAN", "program": "dft", "known_error": "On compounds other than oxides and halides in our tests, it missed measured formation enthalpies by 0.06 eV per atom and volumes by 1.6% on average. Its competing phases and elements may have used any of our builds. Put on one zero, their energies agreed within 0.13 meV per atom in nine of ten, but about one magnetic run in fifty ended in another state."}, "notes": ["A learned potential took the relaxation's first steps, and DFT finished it. No distortion of lower symmetry was looked for, except any that an order of spins or orbitals brings, so the crystal may be unstable against one.", "The values with spin–orbit coupling rest on a further run, with no atom moved. All the others leave it out.", "The hull is built from a list of measured and predicted phases of these elements, in the same method. Most of those were relaxed by a learned potential and then loosely by DFT, which in a few left the potential's cell as it was.", "In our tests the cohesive energies of 22 transition metals missed by 0.4 eV per atom on average, and a compound carries its elements' errors in proportion.", "The states at the Fermi level are averaged over about 0.1 eV.", "A label such as Zr1 counts that element's sites, in the structure's order.", "Our list of phases has no other structure of this formula, so none was compared."], "structure": {"cell": {"a": 3.517, "c": 13.554}, "sites": [["Zr", "2g", 0, 0, 0.341], ["Zr", "2h", "1/3", "2/3", 0.164], ["C", "2i", "2/3", "1/3", 0.2525], ["Sb", "1a", 0, 0, 0], ["Te", "1d", "1/3", "2/3", 0.5]], "relaxed_in": "r²SCAN", "before_relaxation": {"source": "a calculated one from the Open Quantum Materials Database", "space_group": "P-6m2", "cell": {"a": 3.507, "c": 13.707}, "sites": [["Zr", "2g", 0, 0, 0.3414], ["Zr", "2h", "1/3", "2/3", 0.1651], ["C", "2i", "2/3", "1/3", 0.2528], ["Sb", "1a", 0, 0, 0], ["Te", "1d", "1/3", "2/3", 0.5]]}}, "values": {"formation_energy_eV_per_atom": -0.972, "energy_above_hull_meV_per_atom": 12, "cohesive_energy_eV_per_atom": 6.32, "band_gap_eV": 0.0, "states_at_fermi_level_per_eV_per_atom": 0.38, "unenhanced_sommerfeld_coefficient_mJ_per_K2_per_mol_of_atoms": 0.9, "density_g_per_cm3": 7.3, "volume_Å3_per_atom": 18.15, "magnetic_order": "none", "formation_energy_with_spin_orbit_eV_per_atom": -0.97, "band_gap_with_spin_orbit_eV": 0.0, "states_at_fermi_level_with_spin_orbit_per_eV_per_atom": 0.38, "dimensions_of_bonding": 3, "is_polar": false, "nearest_neighbours_Å": {"Zr–C": 2.36, "Zr–Te": 2.96, "Zr–Sb": 3.01}, "neighbours": {"Zr1": "3 C at 2.36 Å, 3 Te at 2.96 Å and 9 Zr (3 at 3.14 and 6 at 3.52 Å) [ZrC₃Te₃ octahedron, angles 73 to 96°]", "Zr2": "3 C at 2.36 Å, 3 Sb at 3.01 Å and 9 Zr (3 at 3.14 and 6 at 3.52 Å)", "C": "6 Zr at 2.36 Å", "Sb": "6 Zr at 3.01 Å and 6 Sb at 3.52 Å", "Te": "6 Zr at 2.96 Å"}, "lowest_mixture_of_other_formulas": [{"formula": "Zr2CTe", "space_group": "P6_3/mmc", "share_of_atoms": 0.5, "formation_energy_eV_per_atom": -1.05, "structure_is_by_analogy": true}, {"formula": "Zr3C2Sb", "space_group": "P6_3/mmc", "share_of_atoms": 0.375, "formation_energy_eV_per_atom": -0.952, "structure_is_from": "OQMD"}, {"formula": "ZrSb", "space_group": "Cmcm", "share_of_atoms": 0.125, "formation_energy_eV_per_atom": -0.814, "structure_is_from": "the Materials Project"}], "energy_above_that_mixture_meV_per_atom": 12}, "notes_on_the_results": {"notes": ["Through its 3 C and 3 Te, Zr1 shares a face with 1 Zr, edges with 9 Zr, and corners with 9 Zr (Zr–C/Te–Zr 140 to 180°). Through its 3 C, Zr2 shares edges with 3 Zr, and corners with 9 Zr (Zr–C–Zr 96 to 180°). That count leaves out Sb.", "The formation energy is relative to ω-Zr (lower in r²SCAN than its usual form), graphite, rhombohedral Sb and trigonal Te.", "No lower state came from starting with parallel spins."]}, "run_times": {"relaxation_and_ground_state": ["The learned potential PET-MAD, first guess at the structure, which DFT may not use (8 atoms): 9 s on 4 vCPUs (AMD EPYC).", "r²SCAN single point, 5 runs (8 atoms): from 8 s (300 k-points, light settings) to 20 s (98 k-points, spin-polarised) on 4 vCPUs, summing to 74 s.", "r²SCAN relaxation (8 atoms, 363 k-points, 5 steps): 19 s on 4 vCPUs (AMD EPYC).", "r²SCAN relaxation (8 atoms, 784 k-points, 4 steps): 12 s on 16 vCPUs (AMD EPYC).", "r²SCAN single point with band energies (8 atoms, 363 k-points, bands at 144 k-points): 29 s on 4 vCPUs (AMD EPYC).", "r²SCAN single point with density of states (8 atoms, 192 k-points, 1,536-point k-mesh for the density of states): 23 s on 4 vCPUs (AMD EPYC).", "r²SCAN+SOC single point with density of states (8 atoms, 192 k-points, 1,536-point k-mesh for the density of states): 19 s on 16 vCPUs (AMD EPYC).", "Together these used 19 vCPU-minutes."]}}